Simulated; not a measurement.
{"formula": "SnO2", "space_group": "P4_2/mnm", "property": "the optical frequencies, with the atoms that move in each", "method": {"name": "lattice dynamics at Γ, starting from the crystal as relaxed in PBE0", "program": "our DFT code", "run_in": "PBE0", "as_run": ["Our DFT code calculated the vibrations at Γ by perturbation theory in PBE0, for the relaxed crystal."], "in_general": "The harmonic frequencies at the zone centre of the primitive cell are calculated in the ground state's own method and magnetic order, for a metal or an insulator. They leave out the longitudinal shift, anharmonicity and the rest of the zone, so they can't show that a crystal is stable. Against 15 or more crystals' measurements, r²SCAN's and HSE06's highest frequency was typically 2 or 3% off, more if soft. Our DFT code gives the force constants, or VASP the forces on displaced atoms, from which our own scripts take them. The scripts impose the crystal's symmetry and the acoustic sum rule, and find the modes."}, "notes": ["Our DFT code calculated the vibrations at Γ by perturbation theory in PBE0, for the relaxed crystal."], "structure": {"cell": {"a": 4.753, "c": 3.189}, "sites": [["Sn", "2a", 0, 0, 0], ["O", "4f", 0.3061, 0.3061, 0]], "relaxed_in": "PBE0", "starting_structure": "a measured one from the Crystallography Open Database"}, "values": {"lowest_optical_vibration_at_Γ_in_cm⁻¹": 129, "highest_vibration_at_Γ_without_the_longitudinal_shift_in_cm⁻¹": 778}, "notes_on_the_results": {"notes": ["Optical vibrations at Γ in cm⁻¹, each with the element that has the largest share of its kinetic energy: 129 (100% O), 153 (92% Sn), 249 (×2, 72% O), 285 (×2, 86% Sn), 386 (100% O), 462 (79% O), 468 (×2, 100% O), 568 (92% O), 600 (×2, 93% O), 624 (100% O), 778 (100% O). In a polar crystal these are the transverse frequencies.", "Each element's frequency in cm⁻¹, if one of its atoms moved in every primitive cell, all in step, with the other atoms held, as a root mean square over sites and directions: Sn 230 and O 487. That leaves out the forces between an atom and its own copies, the nearest 3.2 Å away, so an atom that moved alone could be far faster. The root mean square of all the frequencies at Γ, with the three acoustic ones as zero, is 419 cm⁻¹."]}, "run_times": {"this_calculation": ["Our DFT code, PBE0 DFPT Γ-point phonons with their ground state (6 atoms, 250 k-points): 9.8 min on 16 vCPUs (Intel Xeon)."]}}